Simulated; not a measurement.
{"formula": "Na2Pb(BO3)2", "space_group": "R-3", "property": "effective masses", "method": {"name": "r²SCAN without spin–orbit coupling or phonons, as the bare bands' conductivity masses, averaged over each edge's carriers at 300 K", "program": "The DFT code and BoltzTraP2 26.3.1", "known_error": "We have no test on bands as narrow as its holes', whose masses depend strongly on the functional, and whose real carriers often hop as small polarons, while in our tests the electrons' masses of 12 semiconductors were 8% off HSE06's."}, "notes": ["A carrier's mass is the harmonic mean over directions.", "The distance to the next band is the least at one k-point, among the states within 0.1 eV of the edge.", "Spin–orbit coupling on its heavy atoms can change the masses markedly.", "Coordinates of k are in the reciprocal axes of the conventional cell.", "The remaining notes are on the crystal's structure and ground state.", "The gap in r²SCAN is typically 20 to 30% too narrow, by our tests."], "values": {"electron_mass_mₑ": 0.68, "electron_masses_by_direction_mₑ": {"in the ab plane": 0.63, "along c": 0.8}, "electron_density_of_states_mass_mₑ": 0.66, "effective_density_of_conduction_states_at_300_K_per_cm3": 1.3e+19, "conduction_bottom_at": "Γ", "distance_to_the_next_conduction_band_eV": 4.28, "hole_mass_mₑ": 4.8, "hole_masses_by_direction_mₑ": {"in the ab plane": 3.6, "along c": 15}, "hole_density_of_states_mass_mₑ": 12, "effective_density_of_valence_states_at_300_K_per_cm3": 1.1e+21, "valence_top_at": "zone-boundary point k = (0, 0.5, 1)", "distance_to_the_next_valence_band_eV": 0.02}, "structure": {"cell": {"a": 5.035, "c": 17.042}, "sites": [["Na", "6c", 0, 0, 0.1898], ["Pb", "3a", 0, 0, 0], ["B", "6c", 0, 0, 0.4086], ["O", "18f", 0.0419, 0.2926, 0.5883]], "relaxed_in": "r²SCAN", "starting_structure": "a calculated one, made by putting other elements into a structure from the Materials Project or the Crystallography Open Database and relaxing it with the learned potential PET-OMat"}, "ground_state": {"method": "r²SCAN", "program": "dft", "energy_above_hull_meV_per_atom": 0, "magnetic_order": "none"}, "run_times": {"this_property": ["r²SCAN single point with band energies, 2 runs (11 atoms, 81 k-points): 8 s (bands at 78 k-points) and 10 s (bands at 115 k-points) on 4 vCPUs (AMD EPYC).", "r²SCAN single point with band energies, 3 runs (11 atoms, 81 k-points): from 6 s to 9 s (both of those: bands at 320 k-points) on 16 vCPUs (AMD EPYC), summing to 22 s.", "BoltzTraP2, band interpolation and Boltzmann transport (11 atoms, 3 bands, 455 irreducible k-points): 7 s on 4 vCPUs (Intel Xeon).", "Together these used 7.5 vCPU-minutes."]}}